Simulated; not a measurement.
{"formula": "Mn2TiO6", "space_group": "P-31m", "property": "band gap", "method": {"name": "HSE06, without phonons or spin–orbit coupling", "program": "dft", "known_error": "In our tests on 44 magnetic insulators of 3d metals, HSE06 missed the measured gap, mostly an edge of absorption, by 0.7 eV on average, and was usually too wide."}, "notes": ["Whether the gap is direct is judged in the zone of the magnetic cell, which is twice as large as the crystal's primitive cell and folds its bands.", "Excitations within a partly filled d shell can absorb light far below this gap.", "The remaining notes are on the crystal's structure and ground state.", "r²SCAN+U can choose the wrong magnetic order, or give one to a crystal that really has none."], "values": {"band_gap_eV": 2.92, "gap_type": "indirect", "least_direct_gap_eV": 3.0, "sizes_of_the_largest_moments_within_atomic_spheres_μB": {"Mn": 2.57}}, "structure": {"cell": {"a": 4.78, "c": 4.326}, "sites": [["Mn", "2c", "1/3", "2/3", 0], ["Ti", "1b", 0, 0, 0.5], ["O", "6k", 0.3402, 0, 0.2388]], "relaxed_in": "r²SCAN+U (U = 1.7 eV on Mn and 1.4 eV on Ti)", "starting_structure": "a calculated one from the Open Quantum Materials Database"}, "ground_state": {"method": "r²SCAN+U", "program": "dft", "energy_above_hull_meV_per_atom": 27, "band_gap_eV": 1.87, "magnetic_order": "antiferromagnetic"}, "run_times": {"this_property": ["HSE06 single point with band energies (18 atoms, 48 k-points, bands at 3 k-points, spin-polarised): 55 s on 16 vCPUs (Intel Xeon)."]}}